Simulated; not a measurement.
{"formula": "Sc5CoIr4", "space_group": "P4/mmm", "property": "magnetic ground state among collinear orders", "method": {"name": "r²SCAN", "program": "dft", "known_error": "On metals of V to Ni other than oxides and halides in our tests, it told rightly whether a magnet has a net moment or is an antiferromagnet in 82 of 96, made strong magnets' net moments 14% too large on average, and gave moments to 13 of 22 that have no magnetic order. Its competing phases and elements may have used any of our builds. Put on one zero, their energies agreed within 0.13 meV per atom in nine of ten, but about one magnetic run in fifty ended in another state."}, "notes": ["The moments are spins alone, and a site's is that within a sphere whose radius is about 0.4 of its atom's shortest bond.", "A label such as Sc3 counts that element's sites, in the structure's order.", "The values with spin–orbit coupling rest on a further run, with no atom moved and the spins started along c. All the others leave it out.", "The polarisation is averaged over about 0.1 eV.", "Moments that are too large can reverse the polarisation's sign, as they do in iron.", "r²SCAN puts the magnetic metals Cr, Fe and Co too low in energy beside many of their compounds, so one that has been made can seem unstable, most of all where that element is among its competing phases.", "In our tests r²SCAN made most magnetic metals' net moments too large, a few by over half. A weak moment can be several times too large, and even a large one may not be real."], "caution": "Some of these results are doubtful; see the notes after them.", "structure": {"cell": {"a": 3.183, "c": 16.175}, "sites": [["Sc", "1a", 0, 0, 0], ["Sc", "2g", 0, 0, 0.2019], ["Sc", "2g", 0, 0, 0.4034], ["Co", "1d", 0.5, 0.5, 0.5], ["Ir", "2h", 0.5, 0.5, 0.1008], ["Ir", "2h", 0.5, 0.5, 0.3027]], "relaxed_in": "r²SCAN", "starting_structure": "a calculated one from the Alexandria database"}, "values": {"magnetic_order": "ferromagnetic", "kind_of_order_is_decided_in_this_method": true, "net_moment_μB_per_formula_unit": 0.45, "magnetisation_T": 0.032, "site_moments_μB": {"Sc3": -0.19, "Co": 1.31, "Ir1": 0.06}, "spin_polarisation_at_fermi_level_percent": 33, "with_spin_orbit": {"sizes_of_spin_moments_μB": {"Sc": {"from": 0.02, "to": 0.19}, "Co": 1.31}, "net_spin_moment_μB_per_formula_unit": 0.42}, "without_it_on_the_same_k_points": {"sizes_of_spin_moments_μB": {"Sc": {"from": 0.03, "to": 0.19}, "Co": 1.31}, "net_spin_moment_μB_per_formula_unit": 0.39}, "list_of_orders": [{"order": "parallel spins", "energy_meV_per_magnetic_atom": 0}, {"order": "spins opposed in none of the Co–Co pairs at 3.18 Å, none at 4.50 Å and half at 16.20 Å", "energy_meV_per_magnetic_atom": 17.5}, {"order": "spins opposed in half of the Co–Co pairs at 3.18 Å, all at 4.50 Å and none at 16.20 Å", "energy_meV_per_magnetic_atom": 36}, {"order": "spins opposed in none of the Co–Co pairs at 3.18 Å, none at 4.50 Å and all at 16.20 Å", "energy_meV_per_magnetic_atom": 38}, {"order": "spins opposed in all of the Co–Co pairs at 3.18 Å, none at 4.50 Å and none at 16.20 Å", "energy_meV_per_magnetic_atom": 127}]}, "ground_state": {"method": "r²SCAN", "program": "dft", "energy_above_hull_meV_per_atom": 15}, "notes_on_the_results": {"notes": ["By their coarse meshes of k-points, the list's energies can be several meV off.", "This is the lowest state found from nine collinear starts. The list's distances and energies, per Co, are from rougher runs with fewer k-points, on the structure relaxed from parallel spins. With the two compared states relaxed and with the full k-points, the best other state of short period (spins opposed in half of the pairs at 3.18 Å, all at 4.50 Å and none at 16.20 Å) lies 29 meV per Co higher. An order that turns over less often, as with two layers up and two down, or unevenly, as with one spin in four, lies closer to parallel spins, at +12.9 meV per Co with the full k-points, but isn't counted as the best other state. The list leaves out further states, from +79 up."]}}